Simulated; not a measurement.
{"material": "amorphous Ti₀.₇Hf₀.₃O₂ on Si", "family": "amorphous insulators on silicon, germanium and other cubic channels", "design": {"channel": "Si", "host": "Ti", "guest": "Hf", "share": 0.3, "nitrogen": 0}, "what": "one cell of amorphous Ti₀.₇Hf₀.₃O₂", "formula": "Hf10Ti24O68", "method": "Quenched from the melt with the learned potential PET-MAD, which also gave the vibrations, and relaxed with its cell in r²SCAN (our DFT code). The gap with vibrations is from one snapshot, so its difference from the gap at rest is noisy. A gap is at Γ. It passes over one filled level for every 20 anions, and up to as many empty ones that are spread over fewer than ten atoms. The number of empty levels that are passed over is 1 in r²SCAN, 0 in HSE06, and in dielectric-dependent PBE0 1 at rest and 1 in the snapshot. So those four gaps may not all end on the same level. With no empty level passed over in each, and the same filled ones, the gaps would be 3.32, 4.52, 4.88 and 4.63 eV. Our DFT code is version 0.2.0, and VASP is version 6.6.1, in our patched build r10. PET-MAD gives forces in two ways, as the gradient of its energy and by a quicker direct prediction, which needn't agree with it. This cell was quenched with the gradient, and the glasses in the method's own check against measurements with the direct forces. The optical permittivity is from r²SCAN in VASP.", "check_against_measurements": {"summary": "This method failed its check, against internal photoemission from one group on 12 channels and photoemission from seven groups on silicon. Between channels, a change in the insulator's conduction edge over the channel's valence edge was 0.68 eV off (root mean square), where 0.5 was allowed and predicting no change gives 0.70. A change of insulator was 0.69 eV off for electrons, against 0.64, and 0.87 for holes, against 0.92. Without silica, both were about twice as far off as predicting no change. Against internal photoemission, the conduction edges of insulators other than silica lay 0.5 eV too low on silicon, on average, and 0.5 eV too high on germanium. Barriers for holes were 0.7 eV too high on average, and Al₂O₃'s and HfO₂'s on silicon 0.9 to 2.3 eV too high. Nine of the alloy channels weren't compared, SiGe among them. The channel's gap, which the barrier for electrons subtracts, is unchecked, as are the density, the permittivity and the bonds.", "properties": {}}, "caveats": ["By our own rule, a cell is partly crystallised if its cations' strongest Bragg peak is over half a perfect crystal's. Glassy ones have 0.15 to 0.4 of it, and some lie between.", "The hybrid's gaps of these glasses can miss those of real films by about 2 eV either way. Silica's is 9.9 eV against a measured 8.9 (Afanas'ev and Stesmans, 2000)."], "quench_ps": 14.7, "partly_crystallised": false, "density_g_cm3": 5.146, "optical_permittivity_zz": 4.807, "gap_ev": {"r2scan": 3.387, "hse06": 4.518, "dielectric_dependent_pbe0": 4.946, "dielectric_dependent_pbe0_with_vibrations": 4.702}, "cations": {"Hf": {"anions_around": 6.2, "median_bond_angstrom": 2.1}, "Ti": {"anions_around": 5.292, "median_bond_angstrom": 1.914}}, "largest_force_left_ev_angstrom": 0.019, "structure_from_learned_potential": {"lattice_angstrom": [[10.931, 0.0, 0.0], [0.0, 10.931, 0.0], [0.0, 0.0, 10.931]], "sites_fractional": [["O", 0.2701, 0.2397, 0.7836], ["O", 0.5771, 0.5592, 0.7748], ["O", 0.8657, 0.6046, 0.074], ["O", 0.0103, 0.5425, 0.2709], ["Ti", 0.0473, 0.5311, 0.9005], ["O", 0.5408, 0.2221, 0.7368], ["O", 0.0935, 0.5174, 0.7266], ["O", 0.9268, 0.2628, 0.0802], ["O", 0.7324, 0.495, 0.254], ["Ti", 0.3194, 0.0348, 0.074], ["Hf", 0.7647, 0.544, 0.8305], ["Hf", 0.0665, 0.4323, 0.4041], ["O", 0.4903, 0.4685, 0.307], ["O", 0.9499, 0.082, 0.5247], ["Hf", 0.7449, 0.7749, 0.6013], ["O", 0.6259, 0.4838, 0.5057], ["O", 0.194, 0.1465, 0.0415], ["Hf", 0.325, 0.2982, 0.5076], ["Ti", 0.1074, 0.939, 0.2519], ["O", 0.3618, 0.1342, 0.5752], ["O", 0.3762, 0.2391, 0.339], ["O", 0.0244, 0.9023, 0.3879], ["O", 0.5664, 0.7599, 0.6031], ["O", 0.7566, 0.2963, 0.4496], ["Ti", 0.0444, 0.9196, 0.5515], ["O", 0.1026, 0.6144, 0.0369], ["Ti", 0.6414, 0.394, 0.3377], ["Ti", 0.7665, 0.4181, 0.5764], ["O", 0.7478, 0.3731, 0.7312], ["O", 0.4101, 0.4479, 0.9152], ["O", 0.2902, 0.8961, 0.9978], ["O", 0.8743, 0.8015, 0.2061], ["O", 0.7551, 0.1156, 0.6423], ["O", 0.2492, 0.4276, 0.378], ["Ti", 0.0712, 0.2194, 0.1559], ["Hf", 0.4889, 0.5747, 0.6115], ["O", 0.9316, 0.4504, 0.5351], ["Hf", 0.3782, 0.8296, 0.5558], ["Ti", 0.3349, 0.404, 0.2365], ["Ti", 0.4879, 0.5923, 0.9301], ["Ti", 0.2669, 0.7102, 0.1048], ["O", 0.5851, 0.1165, 0.4164], ["Ti", 0.8231, 0.2915, 0.9596], ["O", 0.7041, 0.924, 0.0372], ["O", 0.7739, 0.8384, 0.7783], ["Ti", 0.9898, 0.6592, 0.1639], ["Ti", 0.3143, 0.7899, 0.8285], ["Ti", 0.7035, 0.5624, 0.099], ["Ti", 0.7523, 0.8211, 0.335], ["O", 0.3117, 0.5711, 0.1928], ["O", 0.048, 0.2704, 0.3082], ["O", 0.8444, 0.1599, 0.8526], ["O", 0.9438, 0.8977, 0.9881], ["O", 0.7345, 0.9189, 0.4868], ["O", 0.6867, 0.6723, 0.9456], ["O", 0.3829, 0.7816, 0.1994], ["O", 0.5857, 0.003, 0.8178], ["O", 0.6637, 0.2061, 0.9705], ["O", 0.6161, 0.741, 0.281], ["O", 0.1485, 0.7849, 0.8221], ["O", 0.1252, 0.7866, 0.1816], ["O", 0.0068, 0.2611, 0.7258], ["Ti", 0.9224, 0.1238, 0.6905], ["Hf", 0.7642, 0.0994, 0.4414], ["O", 0.1496, 0.3955, 0.9033], ["Ti", 0.9923, 0.6016, 0.6124], ["O", 0.2037, 0.349, 0.137], ["O", 0.706, 0.4361, 0.9899], ["O", 0.0132, 0.9886, 0.7279], ["O", 0.4951, 0.7823, 0.8864], ["O", 0.7802, 0.0044, 0.2763], ["O", 0.4145, 0.6708, 0.445], ["O", 0.2514, 0.0191, 0.2419], ["O", 0.5333, 0.5928, 0.0975], ["O", 0.4776, 0.0639, 0.1728], ["O", 0.9587, 0.7839, 0.6217], ["O", 0.1995, 0.8819, 0.552], ["O", 0.3649, 0.9246, 0.727], ["O", 0.4081, 0.1374, 0.9535], ["O", 0.4321, 0.3177, 0.1096], ["Hf", 0.9732, 0.8321, 0.8256], ["Ti", 0.6455, 0.8494, 0.8983], ["O", 0.3519, 0.6873, 0.6925], ["O", 0.3944, 0.4241, 0.6089], ["O", 0.1532, 0.3273, 0.5581], ["O", 0.8078, 0.7085, 0.4361], ["Ti", 0.6688, 0.1433, 0.794], ["O", 0.4233, 0.9319, 0.4176], ["Ti", 0.5524, 0.2032, 0.1], ["Ti", 0.4646, 0.6592, 0.2798], ["Ti", 0.1421, 0.3439, 0.7285], ["Hf", 0.4024, 0.1066, 0.7525], ["O", 0.9113, 0.4292, 0.8961], ["O", 0.0051, 0.0467, 0.1726], ["O", 0.9317, 0.6485, 0.8302], ["O", 0.3246, 0.6601, 0.9522], ["Hf", 0.3023, 0.306, 0.9684], ["O", 0.0964, 0.6032, 0.4966], ["O", 0.795, 0.5933, 0.6491], ["Ti", 0.4452, 0.0777, 0.3465], ["Ti", 0.8504, 0.9455, 0.1192], ["O", 0.6395, 0.2649, 0.2229]]}, "structure_after_r2scan": {"lattice_angstrom": [[11.016, 0.136, -0.129], [0.136, 10.744, -0.177], [-0.129, -0.177, 10.97]], "sites_fractional": [["O", 0.2643, 0.2343, 0.7904], ["O", 0.5736, 0.5626, 0.782], ["O", 0.8984, 0.5682, 0.0573], ["O", 0.0219, 0.5559, 0.28], ["Ti", 0.0298, 0.5245, 0.9199], ["O", 0.5343, 0.2314, 0.746], ["O", 0.0918, 0.5131, 0.745], ["O", 0.9284, 0.267, 0.0845], ["O", 0.738, 0.5019, 0.2414], ["Ti", 0.3179, 0.0275, 0.0804], ["Hf", 0.7631, 0.5453, 0.8245], ["Hf", 0.0757, 0.4423, 0.4123], ["O", 0.4955, 0.47, 0.2976], ["O", 0.9436, 0.0738, 0.5239], ["Hf", 0.7437, 0.7817, 0.6006], ["O", 0.632, 0.496, 0.4923], ["O", 0.1909, 0.1395, 0.0466], ["Hf", 0.3288, 0.298, 0.5113], ["Ti", 0.1106, 0.9407, 0.2642], ["O", 0.3656, 0.1327, 0.5791], ["O", 0.3726, 0.2381, 0.3407], ["O", 0.0142, 0.8894, 0.385], ["O", 0.5674, 0.7652, 0.6064], ["O", 0.7607, 0.2991, 0.4368], ["Ti", 0.039, 0.9152, 0.5483], ["O", 0.1136, 0.6169, 0.0386], ["Ti", 0.6496, 0.4006, 0.3247], ["Ti", 0.7696, 0.4246, 0.5648], ["O", 0.7381, 0.3785, 0.7118], ["O", 0.4031, 0.431, 0.9176], ["O", 0.2845, 0.8849, 0.0032], ["O", 0.8551, 0.7795, 0.1906], ["O", 0.7488, 0.1201, 0.6369], ["O", 0.2559, 0.4364, 0.3849], ["Ti", 0.0705, 0.2192, 0.1636], ["Hf", 0.4966, 0.5784, 0.6081], ["O", 0.9362, 0.457, 0.5354], ["Hf", 0.375, 0.8347, 0.5558], ["Ti", 0.3347, 0.4039, 0.2417], ["Ti", 0.4791, 0.5728, 0.929], ["Ti", 0.2666, 0.7132, 0.0994], ["O", 0.5844, 0.1203, 0.409], ["Ti", 0.8187, 0.2941, 0.9654], ["O", 0.704, 0.9423, 0.0362], ["O", 0.7759, 0.8462, 0.7769], ["Ti", 0.9949, 0.6584, 0.1622], ["Ti", 0.3138, 0.7887, 0.8261], ["Ti", 0.7126, 0.5771, 0.0907], ["Ti", 0.7512, 0.8141, 0.3346], ["O", 0.3176, 0.5692, 0.1851], ["O", 0.0528, 0.275, 0.3161], ["O", 0.8408, 0.1652, 0.8498], ["O", 0.9465, 0.8915, 0.9942], ["O", 0.7279, 0.9192, 0.4815], ["O", 0.714, 0.6877, 0.951], ["O", 0.3778, 0.7838, 0.204], ["O", 0.5838, 0.0071, 0.8088], ["O", 0.6595, 0.2097, 0.9679], ["O", 0.6113, 0.7402, 0.284], ["O", 0.1497, 0.7891, 0.8145], ["O", 0.1246, 0.7907, 0.1825], ["O", 0.999, 0.2631, 0.7089], ["Ti", 0.9152, 0.1242, 0.6905], ["Hf", 0.7614, 0.0999, 0.4392], ["O", 0.1333, 0.3828, 0.9156], ["Ti", 0.9946, 0.601, 0.6276], ["O", 0.2006, 0.3474, 0.1459], ["O", 0.7032, 0.4456, 0.9828], ["O", 0.0098, 0.9899, 0.7299], ["O", 0.5001, 0.7895, 0.8912], ["O", 0.7875, 0.9986, 0.2774], ["O", 0.4141, 0.6714, 0.4451], ["O", 0.2546, 0.0204, 0.2483], ["O", 0.543, 0.5963, 0.0882], ["O", 0.4769, 0.0569, 0.1726], ["O", 0.9551, 0.7839, 0.6231], ["O", 0.1978, 0.892, 0.5414], ["O", 0.3596, 0.9248, 0.7297], ["O", 0.4026, 0.1264, 0.9578], ["O", 0.427, 0.3097, 0.1135], ["Hf", 0.9731, 0.8351, 0.8265], ["Ti", 0.6461, 0.8532, 0.8972], ["O", 0.3554, 0.6873, 0.6884], ["O", 0.4173, 0.4206, 0.6028], ["O", 0.162, 0.3377, 0.5668], ["O", 0.8076, 0.7043, 0.4357], ["Ti", 0.6653, 0.1486, 0.7897], ["O", 0.4284, 0.9309, 0.4216], ["Ti", 0.55, 0.1946, 0.0953], ["Ti", 0.4628, 0.6595, 0.2813], ["Ti", 0.1354, 0.3409, 0.7352], ["Hf", 0.4042, 0.1069, 0.7559], ["O", 0.8986, 0.4149, 0.8793], ["O", 0.0077, 0.0444, 0.1814], ["O", 0.9338, 0.6476, 0.8286], ["O", 0.3276, 0.6571, 0.946], ["Hf", 0.2904, 0.2957, 0.977], ["O", 0.1054, 0.6056, 0.5209], ["O", 0.7911, 0.5993, 0.6496], ["Ti", 0.4437, 0.0741, 0.3442], ["Ti", 0.8474, 0.9395, 0.1207], ["O", 0.6416, 0.2635, 0.214]]}, "run_times": ["r²SCAN and HSE06 on the channel's crystal in our DFT code (8 atoms): 26 s on 16 vCPUs (Intel Xeon).", "melt and quench of the insulator on the channel with PET-MAD, 10 runs (215 atoms): 969 to 2,404 s each on 16 vCPUs (AMD EPYC).", "r²SCAN relaxation of the stack in our DFT code, 10 runs (215 atoms): 167 to 380 s each on 16 vCPUs (AMD EPYC, Intel Xeon).", "melt, quench and vibrations of the glass with PET-MAD, on its energy's gradient, 6 runs (102 atoms): 4,078 to 4,319 s each on 4 vCPUs (AMD EPYC).", "r²SCAN relaxation of the glass in our DFT code, 6 runs (102 atoms): 180 to 432 s each on 16 vCPUs (AMD EPYC).", "levels of the glass in our DFT code, once with HSE06 and twice with dielectric-dependent PBE0, 6 runs (102 atoms): 377 to 1,117 s each on 16 vCPUs (AMD EPYC, Intel Xeon)."]}